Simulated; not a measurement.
{"formula": "Sr5In2P6", "space_group": "Pbam", "property": "surface energy and band edges", "of": {"face": "(0 1 0)", "termination": "P, with Sr at 0.87 Å, In at 1.42 Å and P at 2.96 Å beneath it as cut"}, "method": {"name": "r²SCAN+rVV10 on a slab, with HSE06 for the band edges that are marked so", "program": "dft", "known_error": "In our tests on ten faces, ionisation energies were on average 0.4 eV off in HSE06 and 0.8 in r²SCAN, and up to 1.1 and 1.7 too low (MgO), and seven faces' affinities 0.3 and 0.4 eV off on average, and up to 0.9 and 1.2; the surface energy is untested."}, "notes": ["The band edges are the crystal's own, and leave out the face's states in the gap.", "The cut isn't flat, but goes round some atoms.", "The cut breaks 19.9 Sr–P (3.08 to 3.23 Å) bonds per nm², for the two new faces together.", "The slab is bare and stoichiometric. A learned potential (PET-OMat) chose its cut and starting positions, from which r²SCAN+rVV10 relaxed it, with its middle held. A reconstruction may have been missed."], "caution": "The crystal's structure or ground state is in some doubt; see the notes after the results.", "structure": {"cell": {"a": 11.792, "b": 13.554, "c": 4.27}, "sites": [["Sr", "2a", 0, 0, 0], ["Sr", "4g", 0.0846, 0.2558, 0], ["Sr", "4g", 0.1776, 0.5131, 0], ["In", "4h", 0.1727, 0.7152, 0.5], ["P", "4g", 0.1617, 0.8202, 0], ["P", "4h", 0.0157, 0.4174, 0.5], ["P", "4h", 0.1546, 0.1015, 0.5]], "relaxed_in": "r²SCAN+rVV10", "starting_structure": "a guess, made by putting other elements into another crystal's structure, and relaxing or resizing it with learned potentials", "slab": {"atoms": 52, "thickness_A": 27.1, "surface_cell": {"a": 4.27, "b": 11.79, "gamma": 90.0}}}, "values": {"surface_energy_J_per_m2": 1.09, "ionisation_energy_eV": 3.7, "electron_affinity_eV": 3.11, "ionisation_energy_hse06_eV": 3.93, "electron_affinity_hse06_eV": 2.95, "gap_at_face_eV": 0.3, "filled_surface_states_above_valence_top_eV": 0.28, "tensile_surface_stress_averaged_over_directions_N_per_m": 0.2, "outer_atoms_move_out_from_slab_middle_A": {"P": -0.08}}, "ground_state": {"method": "r²SCAN+rVV10", "program": "dft", "energy_above_hull_meV_per_atom": 0, "magnetic_order": "none"}, "notes_on_the_results": {"notes": ["Another cut of this face gives 1.0 J/m².", "The remaining notes are on the crystal's structure and ground state.", "At its size, the gap in r²SCAN+rVV10 is typically 20 to 40% too narrow, by our tests, and can be under half the real one."]}, "run_times": {"this_property": ["The learned potential PET-OMat, first guess at the structure, which DFT may not use (26 atoms): 11 s on 4 vCPUs (AMD EPYC).", "The learned potential PET-OMat, screening and relaxations of candidate slabs, 3 runs (at most 128 atoms): from 72 s (1 face) to 6.4 min (12 faces) on 16 vCPUs (AMD EPYC), summing to 9.3 min.", "r²SCAN+rVV10 single point, 26 runs: from 12 s (26 atoms, 63 k-points) to 5.8 min (78 atoms, 52 k-points, cell with vacuum) on 16 vCPUs (AMD EPYC), summing to 40 min.", "r²SCAN+rVV10 single point (156 atoms, 28 k-points, cell with vacuum): 16 min on 32 vCPUs (Intel Xeon).", "r²SCAN+rVV10 single point (26 atoms, 8 k-points, cell with vacuum): 30 s on 4 vCPUs (AMD EPYC).", "r²SCAN+rVV10 relaxation in a fixed cell, 10 runs (cell with vacuum): from 23 s (26 atoms, 12 k-points, 6 steps) to 5.5 min (156 atoms, 6 k-points, 5 steps) on 16 vCPUs, summing to 19 min.", "r²SCAN+rVV10 single point with band energies, 3 runs: from 12 s (26 atoms, 32 k-points, bands at 1 k-point) to 16 min (156 atoms, 8 k-points, bands at 14 k-points, cell with vacuum) on 16 vCPUs, summing to 18 min.", "r²SCAN+rVV10 single point with band energies (26 atoms, 24 k-points, bands at 1 k-point): 29 s on 4 vCPUs (AMD EPYC).", "HSE06 single point with band energies (26 atoms, 12 k-points, bands at 4 k-points): 26 s on 32 vCPUs (AMD EPYC).", "HSE06 single point, 4 runs (cell with vacuum): from 77 s (26 atoms, 10 k-points) to 6.9 min (104 atoms, 2 k-points) on 16 vCPUs, summing to 13 min.", "Together these used 35 vCPU-hours.", "These runs were for 6 cuts of its faces together."]}}